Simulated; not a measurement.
{"formula": "Rb2Bi2O5", "space_group": "P1", "property": "band gap", "method": {"name": "HSE06, without phonons or spin–orbit coupling, but for the values that name the coupling", "program": "dft", "known_error": "In our tests on 150 semiconductors to which it gave 1 to 4 eV, HSE06 missed the measured gap by 0.3 eV on average, and was up to about 1 eV too narrow in ionic ones."}, "notes": ["HSE06's band edges were sought on its k-mesh, at points where the ground state's bands lie at or near their edges, and where its own levels pointed to a narrower gap. So a place that symmetry doesn't fix is usually taken from those bands, and is only rough.", "The change that spin–orbit coupling makes to the gap is from HSE06 made self-consistent with it.", "Coordinates of k are in the reciprocal axes of the conventional cell."], "caution": "The crystal's structure or ground state is in some doubt; see the notes after the results.", "structure": {"cell": {"a": 5.882, "b": 6.257, "c": 6.439, "alpha": 67.3, "beta": 67.89, "gamma": 61.91}, "sites": [["Rb", "1a", 0, 0, 0], ["Rb", "1a", 0.2567, 0.2598, 0.2451], ["Bi", "1a", 0.421, 0.5262, 0.5961], ["Bi", "1a", 0.7583, 0.7713, 0.6997], ["O", "1a", 0.0479, 0.4684, 0.8471], ["O", "1a", 0.0899, 0.8749, 0.503], ["O", "1a", 0.4812, 0.5841, 0.8688], ["O", "1a", 0.5455, 0.0631, 0.8396], ["O", "1a", 0.6927, 0.7653, 0.413]], "relaxed_in": "r²SCAN", "starting_structure": "a calculated one from the Open Quantum Materials Database"}, "values": {"band_gap_eV": 3.23, "gap_type": "indirect", "valence_top_at": "near k = (0.41, 0.69, 0.16)", "conduction_bottom_at": "Γ", "least_direct_gap_eV": 3.54, "least_direct_gap_at": "near k = (0.06, 0.17, −0.12)", "band_gap_with_spin_orbit_eV": 3.22, "least_direct_gap_with_spin_orbit_eV": 3.46}, "ground_state": {"method": "r²SCAN", "program": "dft", "energy_above_hull_meV_per_atom": 29, "band_gap_eV": 2.34, "band_gap_with_spin_orbit_eV": 2.34, "magnetic_order": "none"}, "notes_on_the_results": {"notes": ["The remaining notes are on the crystal's structure and ground state.", "Learned potentials relaxed some other structures of this formula and put them higher, and DFT didn't calculate them, so one may still be lower."]}, "run_times": {"this_property": ["HSE06 single point with band energies, 2 runs (9 atoms): 12 s (3×3×3 k-mesh, bands at 2 k-points) and 29 s (60 k-points, bands at 8 k-points) on 16 vCPUs (Intel Xeon).", "HSE06+SOC single point with band energies (9 atoms, 3×3×3 k-mesh, bands at 2 k-points): 2.8 min on 16 vCPUs (Intel Xeon).", "Together these used 56 vCPU-minutes."]}}